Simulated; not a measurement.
{"series": "A molecule breaks one of a surface atom's bonds (the etchant: HF; the proton's relay: none; the surface: β-Si₃N₄(10-10) with 4.5 NH₂ and 4.5 NH per nm²; the site: 1; the atom's end groups at first: F; the kind of bond: one to the solid; the earlier steps' gas: HF)", "what_changes": "the number of earlier steps on that atom", "about": "These values are gathered from the members' own records, and the series may have further members that aren't given here. A pair of members is compared in the methods that have both. The methods disagree on it if two put it in opposite orders, each by more than any stated margin, and it's otherwise too close to tell if one is within that margin. Signs are counted likewise. A percentage is null where the mean size is within the margin. Agreement between methods doesn't show that they're right.", "quantities": [{"quantity": "the barrier from the lowest earlier minimum on the surface to the saddle, in eV", "methods_and_checks": ["Plane-wave PAW DFT on slabs in VASP 6.6.1, with no zero-point terms. A learned potential proposed the structures, r²SCAN+rVV10 converged them, and any other method is a single point on those. Where 17 saddles from the same search were set against experiments, mostly for small molecules on silicon and metals, r²SCAN+rVV10's energy from the gas was off by 0.38 eV on average (70% of their mean size), and too low in 16. Against seven measured activation energies of eliminations from silanes, halodisilanes and germanes in the gas, r²SCAN+rVV10 with zero-point terms was off by 0.18 eV on average (8%), and missed our mark on the changes between like reactions (0.28 eV off, or about 100% of their mean size). On those molecules ωB97M-V (7%) and CCSD(T) (5%) met our marks. The highest step of one atom's removal didn't predict the measured activation energies of eight whole etches of Si and SiO₂, and missed our mark. Three of those, all by halogens or their atoms, had a stage for which no path to a stable product was found, and the other five were off by 0.8 eV on average (about 80%). These checks, and any counts of repeated searches, are from calculations in our DFT code, another code. The quickest 26 of 28 steps that were searched afresh in both codes had the same sort of outcome, though in one a search found only a part of the path. Their r²SCAN+rVV10 barriers and other energies differed by a mean 0.018 eV (under 2%), and by at most 0.05 eV but for two reaction energies (0.13 and 0.28 eV), whose searches probably found different products. The other 2 weren't compared. RPBE has no dispersion term, so can put a state that dispersion binds, as it does a large adsorbed molecule, far too high. The methods' agreement is therefore also counted without it. A value “on a cluster” is a hybrid's on the slab, corrected to the named method on a cluster that is cut from it, and so isn't independent of that hybrid's."], "members": [{"member": "0, (*N)₃SiF, bond to *N (a back bond)", "note": "Its own record lists a doubt.", "r²SCAN+rVV10": 1.87, "CCSD(T) on a cluster": 2.13, "HSE06-D3(BJ)": 1.98, "rev-vdW-DF2": 1.79, "RPBE": 1.87, "ωB97M-V on a cluster": 2.0}, {"member": "1, (*N)₂SiF₂, bond to *N (a back bond)", "r²SCAN+rVV10": 1.86, "HSE06-D3(BJ)": 1.98, "rev-vdW-DF2": 1.77, "RPBE": 1.83, "ωB97M-V on a cluster": 1.94}, {"member": "2, (*N)SiF₃, bond to *N (a back bond)", "r²SCAN+rVV10": 1.1, "CCSD(T) on a cluster": 1.27, "HSE06-D3(BJ)": 1.21, "rev-vdW-DF2": 1.13, "RPBE": 1.31, "ωB97M-V on a cluster": 1.19}], "agreement": {"margin": 0.03, "all methods but CCSD(T) on a cluster and RPBE and ωB97M-V on a cluster": {"on_each_member's_sign": {"agree": 3, "disagree": 0}, "on_each_pair's_order": {"agree": 2, "disagree": 0, "too_close_to_tell": 1}}, "all methods": {"on_each_member's_sign": {"agree": 3, "disagree": 0}, "on_each_pair's_order": {"agree": 2, "disagree": 0, "too_close_to_tell": 1}}, "HSE06-D3(BJ) against r²SCAN+rVV10": {"on_each_member's_sign": {"agree": 3, "disagree": 0}, "on_each_pair's_order": {"agree": 2, "disagree": 0, "too_close_to_tell": 1}, "mean_difference": 0.113, "mean_absolute_difference_as_percent_of_the_mean_size": 7.0, "mean_absolute_difference_in_changes_between_members_as_percent_of_their_mean_size": 1.3}, "rev-vdW-DF2 against r²SCAN+rVV10": {"on_each_member's_sign": {"agree": 3, "disagree": 0}, "on_each_pair's_order": {"agree": 2, "disagree": 0, "too_close_to_tell": 1}, "mean_difference": -0.0467, "mean_absolute_difference_as_percent_of_the_mean_size": 4.1, "mean_absolute_difference_in_changes_between_members_as_percent_of_their_mean_size": 15.6}, "RPBE against r²SCAN+rVV10": {"on_each_member's_sign": {"agree": 3, "disagree": 0}, "on_each_pair's_order": {"agree": 2, "disagree": 0, "too_close_to_tell": 1}, "mean_difference": 0.06, "mean_absolute_difference_as_percent_of_the_mean_size": 5.0, "mean_absolute_difference_in_changes_between_members_as_percent_of_their_mean_size": 31.2}, "ωB97M-V on a cluster against r²SCAN+rVV10": {"on_each_member's_sign": {"agree": 3, "disagree": 0}, "on_each_pair's_order": {"agree": 2, "disagree": 0, "too_close_to_tell": 1}, "mean_difference": 0.1, "mean_absolute_difference_as_percent_of_the_mean_size": 6.2, "mean_absolute_difference_in_changes_between_members_as_percent_of_their_mean_size": 6.5}, "CCSD(T) on a cluster against r²SCAN+rVV10": {"on_each_member's_sign": {"agree": 2, "disagree": 0}, "on_each_pair's_order": {"agree": 1, "disagree": 0}, "mean_difference": 0.215, "mean_absolute_difference_as_percent_of_the_mean_size": 14.5, "mean_absolute_difference_in_changes_between_members_as_percent_of_their_mean_size": 11.7}}}, {"quantity": "the largest rise on the whole way from the reactants to the products, any desorption included, in eV", "methods_and_checks": ["Plane-wave PAW DFT on slabs in VASP 6.6.1, with no zero-point terms. A learned potential proposed the structures, r²SCAN+rVV10 converged them, and any other method is a single point on those. Where 17 saddles from the same search were set against experiments, mostly for small molecules on silicon and metals, r²SCAN+rVV10's energy from the gas was off by 0.38 eV on average (70% of their mean size), and too low in 16. Against seven measured activation energies of eliminations from silanes, halodisilanes and germanes in the gas, r²SCAN+rVV10 with zero-point terms was off by 0.18 eV on average (8%), and missed our mark on the changes between like reactions (0.28 eV off, or about 100% of their mean size). On those molecules ωB97M-V (7%) and CCSD(T) (5%) met our marks. The highest step of one atom's removal didn't predict the measured activation energies of eight whole etches of Si and SiO₂, and missed our mark. Three of those, all by halogens or their atoms, had a stage for which no path to a stable product was found, and the other five were off by 0.8 eV on average (about 80%). These checks, and any counts of repeated searches, are from calculations in our DFT code, another code. The quickest 26 of 28 steps that were searched afresh in both codes had the same sort of outcome, though in one a search found only a part of the path. Their r²SCAN+rVV10 barriers and other energies differed by a mean 0.018 eV (under 2%), and by at most 0.05 eV but for two reaction energies (0.13 and 0.28 eV), whose searches probably found different products. The other 2 weren't compared. RPBE has no dispersion term, so can put a state that dispersion binds, as it does a large adsorbed molecule, far too high. The methods' agreement is therefore also counted without it. A value “on a cluster” is a hybrid's on the slab, corrected to the named method on a cluster that is cut from it, and so isn't independent of that hybrid's."], "members": [{"member": "0, (*N)₃SiF, bond to *N (a back bond)", "note": "Its own record lists a doubt.", "r²SCAN+rVV10": 1.87, "CCSD(T) on a cluster": 2.13, "HSE06-D3(BJ)": 1.98, "rev-vdW-DF2": 1.79, "RPBE": 1.87, "ωB97M-V on a cluster": 2.0}, {"member": "1, (*N)₂SiF₂, bond to *N (a back bond)", "r²SCAN+rVV10": 1.86, "HSE06-D3(BJ)": 1.98, "rev-vdW-DF2": 1.77, "RPBE": 1.83, "ωB97M-V on a cluster": 1.94}, {"member": "2, (*N)SiF₃, bond to *N (a back bond)", "r²SCAN+rVV10": 1.1, "CCSD(T) on a cluster": 1.27, "HSE06-D3(BJ)": 1.21, "rev-vdW-DF2": 1.13, "RPBE": 1.31, "ωB97M-V on a cluster": 1.19}], "agreement": {"margin": 0.03, "all methods but CCSD(T) on a cluster and RPBE and ωB97M-V on a cluster": {"on_each_member's_sign": {"agree": 3, "disagree": 0}, "on_each_pair's_order": {"agree": 2, "disagree": 0, "too_close_to_tell": 1}}, "all methods": {"on_each_member's_sign": {"agree": 3, "disagree": 0}, "on_each_pair's_order": {"agree": 2, "disagree": 0, "too_close_to_tell": 1}}, "HSE06-D3(BJ) against r²SCAN+rVV10": {"on_each_member's_sign": {"agree": 3, "disagree": 0}, "on_each_pair's_order": {"agree": 2, "disagree": 0, "too_close_to_tell": 1}, "mean_difference": 0.113, "mean_absolute_difference_as_percent_of_the_mean_size": 7.0, "mean_absolute_difference_in_changes_between_members_as_percent_of_their_mean_size": 1.3}, "rev-vdW-DF2 against r²SCAN+rVV10": {"on_each_member's_sign": {"agree": 3, "disagree": 0}, "on_each_pair's_order": {"agree": 2, "disagree": 0, "too_close_to_tell": 1}, "mean_difference": -0.0467, "mean_absolute_difference_as_percent_of_the_mean_size": 4.1, "mean_absolute_difference_in_changes_between_members_as_percent_of_their_mean_size": 15.6}, "RPBE against r²SCAN+rVV10": {"on_each_member's_sign": {"agree": 3, "disagree": 0}, "on_each_pair's_order": {"agree": 2, "disagree": 0, "too_close_to_tell": 1}, "mean_difference": 0.06, "mean_absolute_difference_as_percent_of_the_mean_size": 5.0, "mean_absolute_difference_in_changes_between_members_as_percent_of_their_mean_size": 31.2}, "ωB97M-V on a cluster against r²SCAN+rVV10": {"on_each_member's_sign": {"agree": 3, "disagree": 0}, "on_each_pair's_order": {"agree": 2, "disagree": 0, "too_close_to_tell": 1}, "mean_difference": 0.1, "mean_absolute_difference_as_percent_of_the_mean_size": 6.2, "mean_absolute_difference_in_changes_between_members_as_percent_of_their_mean_size": 6.5}, "CCSD(T) on a cluster against r²SCAN+rVV10": {"on_each_member's_sign": {"agree": 2, "disagree": 0}, "on_each_pair's_order": {"agree": 1, "disagree": 0}, "mean_difference": 0.215, "mean_absolute_difference_as_percent_of_the_mean_size": 14.5, "mean_absolute_difference_in_changes_between_members_as_percent_of_their_mean_size": 11.7}}}, {"quantity": "the saddle's energy from the gas, in eV", "methods_and_checks": ["Plane-wave PAW DFT on slabs in VASP 6.6.1, with no zero-point terms. A learned potential proposed the structures, r²SCAN+rVV10 converged them, and any other method is a single point on those. Where 17 saddles from the same search were set against experiments, mostly for small molecules on silicon and metals, r²SCAN+rVV10's energy from the gas was off by 0.38 eV on average (70% of their mean size), and too low in 16. Against seven measured activation energies of eliminations from silanes, halodisilanes and germanes in the gas, r²SCAN+rVV10 with zero-point terms was off by 0.18 eV on average (8%), and missed our mark on the changes between like reactions (0.28 eV off, or about 100% of their mean size). On those molecules ωB97M-V (7%) and CCSD(T) (5%) met our marks. The highest step of one atom's removal didn't predict the measured activation energies of eight whole etches of Si and SiO₂, and missed our mark. Three of those, all by halogens or their atoms, had a stage for which no path to a stable product was found, and the other five were off by 0.8 eV on average (about 80%). These checks, and any counts of repeated searches, are from calculations in our DFT code, another code. The quickest 26 of 28 steps that were searched afresh in both codes had the same sort of outcome, though in one a search found only a part of the path. Their r²SCAN+rVV10 barriers and other energies differed by a mean 0.018 eV (under 2%), and by at most 0.05 eV but for two reaction energies (0.13 and 0.28 eV), whose searches probably found different products. The other 2 weren't compared. RPBE has no dispersion term, so can put a state that dispersion binds, as it does a large adsorbed molecule, far too high. The methods' agreement is therefore also counted without it. A value “on a cluster” is a hybrid's on the slab, corrected to the named method on a cluster that is cut from it, and so isn't independent of that hybrid's."], "members": [{"member": "0, (*N)₃SiF, bond to *N (a back bond)", "note": "Its own record lists a doubt.", "r²SCAN+rVV10": 0.92, "CCSD(T) on a cluster": 1.25, "HSE06-D3(BJ)": 1.08, "rev-vdW-DF2": 0.86, "RPBE": 1.27, "ωB97M-V on a cluster": 1.09}, {"member": "1, (*N)₂SiF₂, bond to *N (a back bond)", "r²SCAN+rVV10": 0.93, "HSE06-D3(BJ)": 1.11, "rev-vdW-DF2": 0.88, "RPBE": 1.27, "ωB97M-V on a cluster": 1.12}, {"member": "2, (*N)SiF₃, bond to *N (a back bond)", "r²SCAN+rVV10": 0.27, "CCSD(T) on a cluster": 0.51, "HSE06-D3(BJ)": 0.45, "rev-vdW-DF2": 0.33, "RPBE": 0.83, "ωB97M-V on a cluster": 0.42}], "agreement": {"margin": 0.03, "all methods but CCSD(T) on a cluster and RPBE and ωB97M-V on a cluster": {"on_each_member's_sign": {"agree": 3, "disagree": 0}, "on_each_pair's_order": {"agree": 2, "disagree": 0, "too_close_to_tell": 1}}, "all methods": {"on_each_member's_sign": {"agree": 3, "disagree": 0}, "on_each_pair's_order": {"agree": 2, "disagree": 0, "too_close_to_tell": 1}}, "HSE06-D3(BJ) against r²SCAN+rVV10": {"on_each_member's_sign": {"agree": 3, "disagree": 0}, "on_each_pair's_order": {"agree": 2, "disagree": 0, "too_close_to_tell": 1}, "mean_difference": 0.173, "mean_absolute_difference_as_percent_of_the_mean_size": 24.5, "mean_absolute_difference_in_changes_between_members_as_percent_of_their_mean_size": 3.0}, "rev-vdW-DF2 against r²SCAN+rVV10": {"on_each_member's_sign": {"agree": 3, "disagree": 0}, "on_each_pair's_order": {"agree": 2, "disagree": 0, "too_close_to_tell": 1}, "mean_difference": -0.0167, "mean_absolute_difference_as_percent_of_the_mean_size": 8.0, "mean_absolute_difference_in_changes_between_members_as_percent_of_their_mean_size": 18.2}, "RPBE against r²SCAN+rVV10": {"on_each_member's_sign": {"agree": 3, "disagree": 0}, "on_each_pair's_order": {"agree": 2, "disagree": 0, "too_close_to_tell": 1}, "mean_difference": 0.417, "mean_absolute_difference_as_percent_of_the_mean_size": 59.0, "mean_absolute_difference_in_changes_between_members_as_percent_of_their_mean_size": 33.3}, "ωB97M-V on a cluster against r²SCAN+rVV10": {"on_each_member's_sign": {"agree": 3, "disagree": 0}, "on_each_pair's_order": {"agree": 2, "disagree": 0, "too_close_to_tell": 1}, "mean_difference": 0.17, "mean_absolute_difference_as_percent_of_the_mean_size": 24.1, "mean_absolute_difference_in_changes_between_members_as_percent_of_their_mean_size": 6.1}, "CCSD(T) on a cluster against r²SCAN+rVV10": {"on_each_member's_sign": {"agree": 2, "disagree": 0}, "on_each_pair's_order": {"agree": 1, "disagree": 0}, "mean_difference": 0.285, "mean_absolute_difference_as_percent_of_the_mean_size": 47.9, "mean_absolute_difference_in_changes_between_members_as_percent_of_their_mean_size": 13.8}}}, {"quantity": "the adsorption energy, in eV", "methods_and_checks": ["Plane-wave PAW DFT on slabs in VASP 6.6.1, with no zero-point terms. A learned potential proposed the structures, r²SCAN+rVV10 converged them, and any other method is a single point on those. Where 17 saddles from the same search were set against experiments, mostly for small molecules on silicon and metals, r²SCAN+rVV10's energy from the gas was off by 0.38 eV on average (70% of their mean size), and too low in 16. Against seven measured activation energies of eliminations from silanes, halodisilanes and germanes in the gas, r²SCAN+rVV10 with zero-point terms was off by 0.18 eV on average (8%), and missed our mark on the changes between like reactions (0.28 eV off, or about 100% of their mean size). On those molecules ωB97M-V (7%) and CCSD(T) (5%) met our marks. The highest step of one atom's removal didn't predict the measured activation energies of eight whole etches of Si and SiO₂, and missed our mark. Three of those, all by halogens or their atoms, had a stage for which no path to a stable product was found, and the other five were off by 0.8 eV on average (about 80%). These checks, and any counts of repeated searches, are from calculations in our DFT code, another code. The quickest 26 of 28 steps that were searched afresh in both codes had the same sort of outcome, though in one a search found only a part of the path. Their r²SCAN+rVV10 barriers and other energies differed by a mean 0.018 eV (under 2%), and by at most 0.05 eV but for two reaction energies (0.13 and 0.28 eV), whose searches probably found different products. The other 2 weren't compared. RPBE has no dispersion term, so can put a state that dispersion binds, as it does a large adsorbed molecule, far too high. The methods' agreement is therefore also counted without it. A value “on a cluster” is a hybrid's on the slab, corrected to the named method on a cluster that is cut from it, and so isn't independent of that hybrid's."], "members": [{"member": "0, (*N)₃SiF, bond to *N (a back bond)", "note": "Its own record lists a doubt.", "r²SCAN+rVV10": -0.95, "CCSD(T) on a cluster": -0.89, "HSE06-D3(BJ)": -0.91, "rev-vdW-DF2": -0.92, "RPBE": -0.61, "ωB97M-V on a cluster": -0.91}, {"member": "1, (*N)₂SiF₂, bond to *N (a back bond)", "r²SCAN+rVV10": -0.93, "HSE06-D3(BJ)": -0.87, "rev-vdW-DF2": -0.89, "RPBE": -0.56, "ωB97M-V on a cluster": -0.82}, {"member": "2, (*N)SiF₃, bond to *N (a back bond)", "r²SCAN+rVV10": -0.84, "CCSD(T) on a cluster": -0.75, "HSE06-D3(BJ)": -0.75, "rev-vdW-DF2": -0.8, "RPBE": -0.48, "ωB97M-V on a cluster": -0.77}], "agreement": {"margin": 0.03, "all methods but CCSD(T) on a cluster and RPBE and ωB97M-V on a cluster": {"on_each_member's_sign": {"agree": 3, "disagree": 0}, "on_each_pair's_order": {"agree": 2, "disagree": 0, "too_close_to_tell": 1}}, "all methods": {"on_each_member's_sign": {"agree": 3, "disagree": 0}, "on_each_pair's_order": {"agree": 2, "disagree": 0, "too_close_to_tell": 1}}, "HSE06-D3(BJ) against r²SCAN+rVV10": {"on_each_member's_sign": {"agree": 3, "disagree": 0}, "on_each_pair's_order": {"agree": 2, "disagree": 0, "too_close_to_tell": 1}, "mean_difference": 0.0633, "mean_absolute_difference_as_percent_of_the_mean_size": 7.0, "mean_absolute_difference_in_changes_between_members_as_percent_of_their_mean_size": 45.5}, "rev-vdW-DF2 against r²SCAN+rVV10": {"on_each_member's_sign": {"agree": 3, "disagree": 0}, "on_each_pair's_order": {"agree": 2, "disagree": 0, "too_close_to_tell": 1}, "mean_difference": 0.0367, "mean_absolute_difference_as_percent_of_the_mean_size": 4.0, "mean_absolute_difference_in_changes_between_members_as_percent_of_their_mean_size": 9.1}, "RPBE against r²SCAN+rVV10": {"on_each_member's_sign": {"agree": 3, "disagree": 0}, "on_each_pair's_order": {"agree": 2, "disagree": 0, "too_close_to_tell": 1}, "mean_difference": 0.357, "mean_absolute_difference_as_percent_of_the_mean_size": 39.3, "mean_absolute_difference_in_changes_between_members_as_percent_of_their_mean_size": 27.3}, "ωB97M-V on a cluster against r²SCAN+rVV10": {"on_each_member's_sign": {"agree": 3, "disagree": 0}, "on_each_pair's_order": {"agree": 2, "disagree": 0, "too_close_to_tell": 1}, "mean_difference": 0.0733, "mean_absolute_difference_as_percent_of_the_mean_size": 8.1, "mean_absolute_difference_in_changes_between_members_as_percent_of_their_mean_size": 63.6}, "CCSD(T) on a cluster against r²SCAN+rVV10": {"on_each_member's_sign": {"agree": 2, "disagree": 0}, "on_each_pair's_order": {"agree": 1, "disagree": 0}, "mean_difference": 0.075, "mean_absolute_difference_as_percent_of_the_mean_size": 8.4, "mean_absolute_difference_in_changes_between_members_as_percent_of_their_mean_size": 27.3}}}, {"quantity": "the reaction energy, in eV", "methods_and_checks": ["Plane-wave PAW DFT on slabs in VASP 6.6.1, with no zero-point terms. A learned potential proposed the structures, r²SCAN+rVV10 converged them, and any other method is a single point on those. Where 17 saddles from the same search were set against experiments, mostly for small molecules on silicon and metals, r²SCAN+rVV10's energy from the gas was off by 0.38 eV on average (70% of their mean size), and too low in 16. Against seven measured activation energies of eliminations from silanes, halodisilanes and germanes in the gas, r²SCAN+rVV10 with zero-point terms was off by 0.18 eV on average (8%), and missed our mark on the changes between like reactions (0.28 eV off, or about 100% of their mean size). On those molecules ωB97M-V (7%) and CCSD(T) (5%) met our marks. The highest step of one atom's removal didn't predict the measured activation energies of eight whole etches of Si and SiO₂, and missed our mark. Three of those, all by halogens or their atoms, had a stage for which no path to a stable product was found, and the other five were off by 0.8 eV on average (about 80%). These checks, and any counts of repeated searches, are from calculations in our DFT code, another code. The quickest 26 of 28 steps that were searched afresh in both codes had the same sort of outcome, though in one a search found only a part of the path. Their r²SCAN+rVV10 barriers and other energies differed by a mean 0.018 eV (under 2%), and by at most 0.05 eV but for two reaction energies (0.13 and 0.28 eV), whose searches probably found different products. The other 2 weren't compared. RPBE has no dispersion term, so can put a state that dispersion binds, as it does a large adsorbed molecule, far too high. The methods' agreement is therefore also counted without it. A value “on a cluster” is a hybrid's on the slab, corrected to the named method on a cluster that is cut from it, and so isn't independent of that hybrid's."], "members": [{"member": "0, (*N)₃SiF, bond to *N (a back bond)", "note": "Its own record lists a doubt. It's to the lowest product found. The path's own is -0.49 eV in r²SCAN+rVV10.", "r²SCAN+rVV10": -0.69, "HSE06-D3(BJ)": -0.49, "rev-vdW-DF2": -0.61, "RPBE": -0.3}, {"member": "1, (*N)₂SiF₂, bond to *N (a back bond)", "note": "It's to the lowest product found. The path's own is -1.12 eV in r²SCAN+rVV10. The lowest product also has Si79–N104 formed, which its energy includes.", "r²SCAN+rVV10": -1.26, "HSE06-D3(BJ)": -1.17, "rev-vdW-DF2": -1.06, "RPBE": -0.79}, {"member": "2, (*N)SiF₃, bond to *N (a back bond)", "r²SCAN+rVV10": -0.4, "CCSD(T) on a cluster": -0.44, "HSE06-D3(BJ)": -0.24, "rev-vdW-DF2": -0.38, "RPBE": -1.07, "ωB97M-V on a cluster": -0.31}], "agreement": {"margin": 0.03, "all methods but RPBE and CCSD(T) on a cluster and ωB97M-V on a cluster": {"on_each_member's_sign": {"agree": 3, "disagree": 0}, "on_each_pair's_order": {"agree": 3, "disagree": 0}}, "all methods": {"on_each_member's_sign": {"agree": 3, "disagree": 0}, "on_each_pair's_order": {"agree": 1, "disagree": 2}}, "HSE06-D3(BJ) against r²SCAN+rVV10": {"on_each_member's_sign": {"agree": 3, "disagree": 0}, "on_each_pair's_order": {"agree": 3, "disagree": 0}, "mean_difference": 0.15, "mean_absolute_difference_as_percent_of_the_mean_size": 19.1, "mean_absolute_difference_in_changes_between_members_as_percent_of_their_mean_size": 12.8}, "rev-vdW-DF2 against r²SCAN+rVV10": {"on_each_member's_sign": {"agree": 3, "disagree": 0}, "on_each_pair's_order": {"agree": 3, "disagree": 0}, "mean_difference": 0.1, "mean_absolute_difference_as_percent_of_the_mean_size": 12.8, "mean_absolute_difference_in_changes_between_members_as_percent_of_their_mean_size": 20.9}, "RPBE against r²SCAN+rVV10": {"on_each_member's_sign": {"agree": 3, "disagree": 0}, "on_each_pair's_order": {"agree": 1, "disagree": 2}, "mean_difference": 0.0633, "mean_absolute_difference_as_percent_of_the_mean_size": 65.1, "mean_absolute_difference_in_changes_between_members_as_percent_of_their_mean_size": 132.6}}}]}